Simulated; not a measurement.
{"formula": "TaO", "space_group": "Pm-3m", "property": "phonon-limited electrical resistivity", "method": {"name": "Harmonic phonons and their coupling to the electrons by linear response in r²SCAN, without spin–orbit coupling, and then the Boltzmann equation, whose result our own script scales to the converged plasma energy", "program": "dft", "known_error": "In our tests it gave 0.35 to 1.6 times the measured resistivities of 37 compounds, and typically 0.85 times."}, "notes": ["The mesh of phonons stands for a supercell 13 Å wide. The electrons' smearing of 0.4 eV, with which the phonons were calculated, can hide a weak charge-density wave. For the sums over the Fermi surface, the phonons and their coupling were interpolated onto a much denser mesh.", "The wire is a square one along an edge of the cubic cell, whose walls scatter every electron diffusely. Wires in other directions may differ: in our two tests on cubic metals, they gave up to 7% more in NiAl, and about twice as much in ReO₃.", "Spin–orbit coupling is left out, which may matter with Ta.", "In our tests on 20 superconductors, λ in r²SCAN was typically 1.5 times the value inferred from experiment."], "caution": "Some of these results are doubtful; see the notes after them.", "structure": {"cell": {"a": 4.208}, "sites": [["Ta", "3c", 0, 0.5, 0.5], ["O", "3d", 0.5, 0, 0]], "relaxed_in": "r²SCAN", "starting_structure": "a calculated one from the Alexandria database"}, "values": {"resistivity_300K_microohm_cm": 20, "resistivity_rise_300K_percent_per_K": 0.38, "resistivity_77K_microohm_cm": 2.9, "resistivity_of_8nm_wire_along_best_of_three_axes_300K_microohm_cm": 38, "current_weighted_mean_free_path_300K_nm": 6.6, "drude_lifetime_300K_fs": 8.3, "electronic_thermal_conductivity_by_wiedemann_franz_300K_W_per_m_K": 36, "plasma_energy_eV": 5.4, "root_mean_square_fermi_speed_1e6_m_per_s": 0.72, "states_of_both_spins_at_fermi_level_per_eV_per_atom": 0.26, "electron_phonon_coupling_lambda": 0.5, "transport_electron_phonon_coupling": 0.54, "phonon_energy_below_which_half_of_the_transport_coupling_lies_meV": 17, "phonon_energy_below_which_half_of_the_resistivity_at_77K_lies_meV": 16}, "ground_state": {"method": "r²SCAN", "program": "dft", "energy_above_hull_meV_per_atom": 23, "magnetic_order": "none"}, "notes_on_the_results": {"notes": ["In μΩ cm, the resistivity is 1207 times the transport coupling, λ_tr, over the square of the plasma energy in eV, times 0.93 for how fully 300 K excites the phonons, and times 0.97 for the rest: the current favours the states that scatter least, and the bands change within kT of the Fermi level. The rise with temperature and the value at 77 K are by Ziman's formula, which at 77 K lay 10 to 80% above the full Boltzmann equation in our tests.", "The mean free path isn't scaled to the converged plasma energy, and its convergence with the mesh for the Fermi surface wasn't checked. With an eighth of the points on the mesh for the Fermi surface, the resistivity comes out within 1%, and the wire's differs by under 1%. The full mesh's density of states is within 3% of the converged one. The phonons' own mesh wasn't refined. The phonons were calculated directly at none of the wavevectors that would double the primitive cell, so an instability there could be missed."]}, "run_times": {"this_property": ["r²SCAN single point, 2 runs (6 atoms): 4 s (128 k-points) and 5 s (1,372 k-points) on 4 vCPUs (AMD EPYC).", "r²SCAN relaxation (6 atoms, 500 k-points, 2 steps): 4 s on 4 vCPUs (AMD EPYC).", "r²SCAN DFPT electron–phonon coupling with its ground state, Boltzmann resistivity and Eliashberg equations (6 atoms, 9×9×9 k-mesh, 3×3×3 q-mesh, 24×24×24 fine k- and q-mesh): 4.3 min on 16 vCPUs (AMD EPYC).", "Together these used 70 vCPU-minutes."]}}